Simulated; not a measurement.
{"formula": "Y5Pt2In4", "space_group": "Pbam", "property": "orbital make-up of the electronic states", "method": {"name": "r²SCAN, with Löwdin's projections of the states", "program": "our DFT code", "known_error": "In our tests on 61 crystals, our DFT code and VASP agreed within 0.05 eV on a centre and 1 point on a share nine times in ten, but another choice of orbitals often changes a share by 10 to 60% of itself, and typically moves a centre by 0.1 eV, or by 0.3 for an early metal's d and 0.7 for a metal's p."}, "notes": ["Our DFT code projects the states on free atoms' orbitals, made orthogonal by Löwdin's method, and our own script averages over energy, so counts and shares are approximate.", "A shell's centre is the mean energy of the middle 80% of its filled states, over all its element's atoms, and its marks are the means around their 10% and 90% points. Its count includes its share of the bonds, so a formally empty shell has one too.", "Energies are from the Fermi level, and states are counted down to −12 eV, or −17 for Y 4d, In 5s and In 5p. A shell may have gaps between its marks, so its centre is a mean and needn't be a level. Weight in a distant band can pull a mark far out, and the centre too.", "Densities of states are of both spins, and are converged to about 5%, except beside narrow peaks and in dips. Those at the Fermi level are averaged over about 0.1 eV, so beside a steep edge they take in its tail.", "The rest of the states lies in shells that aren't named, such as most elements' outer s, or in no orbital, as between the atoms. Most metals' empty p shells aren't projected on, so their neighbours' counts and shares take in part of that weight.", "The d shell of Y is wide enough to take in part of the neighbours' states, so its weight in the filled states and at the Fermi level can be too high.", "These states are calculated without spin–orbit coupling, which would split In 5p and Pt 5d."], "structure": {"cell": {"a": 8.072, "b": 18.184, "c": 3.658}, "sites": [["Y", "2a", 0, 0, 0], ["Y", "4g", 0.1149, 0.4155, 0], ["Y", "4g", 0.2418, 0.2209, 0], ["Pt", "4h", 0.0236, 0.3039, 0.5], ["In", "4h", 0.0762, 0.851, 0.5], ["In", "4h", 0.2105, 0.5681, 0.5]], "relaxed_in": "r²SCAN", "starting_structure": "a calculated one from the Materials Cloud three-dimensional crystals database, as copied in the data set Massive Atomic Diversity"}, "values": {"filled_shells": {"Y 4d": {"electrons_per_atom": 2.1, "centre_eV": -2.36, "lower_mark_eV": -5.5, "upper_mark_eV": -0.4}, "Pt 5d": {"electrons_per_atom": 8.9, "centre_eV": -3.65, "lower_mark_eV": -4.4, "upper_mark_eV": -2.6}, "In 5s": {"electrons_per_atom": 1.2, "centre_eV": -5.82, "lower_mark_eV": -7.4, "upper_mark_eV": -2.6}, "In 5p": {"electrons_per_atom": 2.3, "centre_eV": -2.22, "lower_mark_eV": -5.3, "upper_mark_eV": -0.5}}, "states_at_the_fermi_level_per_eV_per_atom": 0.54, "mean_states_per_eV_per_atom_in_ranges_from_the_fermi_level": {"−1.5 to 0 eV": 0.56, "−0.3 to 0 eV": 0.43, "0 to 0.3 eV": 0.54, "0 to 1.5 eV": 0.56}, "shares_at_the_fermi_level_percent": {"Y 4d": 59, "In 5p": 23, "Pt 5d": 4, "In 5s": 2, "the rest": 11}, "states_at_the_fermi_level_per_eV_per_atom_of_its_element": {"Y 4d": 0.71, "Pt 5d": 0.13, "In 5s": 0.028, "In 5p": 0.34}}, "ground_state": {"method": "r²SCAN", "program": "our DFT code", "energy_above_hull_meV_per_atom": 0, "magnetic_order": "none"}, "notes_on_the_results": {"notes": ["Within 1.5 eV of the Fermi level the density of states, per eV and atom and averaged over about 0.1 eV, is highest (0.83) at the upper end of that range. Within 1.5 eV of the Fermi level it is lowest (0.41) at −0.20 eV."]}, "run_times": {"this_property": ["Our DFT code, r²SCAN single point with density of states (22 atoms, 150 k-points, 576-point k-mesh for the density of states): 1.7 min on 16 vCPUs (AMD EPYC)."]}}